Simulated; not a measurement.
{"formula": "Ru4Si3", "space_group": "Pnma", "property": "electric field gradients and quadrupole couplings", "method": {"name": "r²SCAN", "program": "dft", "known_error": "In our tests on 74 crystals, 83 quadrupole couplings of various elements lay typically 10% from the measured ones, and within 25% four times in five, though small ones can be far off."}, "notes": ["The gradients are for atoms at rest. Vzz is the tensor's principal value of largest size. A coupling is the size of eQVzz/h, for the isotope's tabulated quadrupole moment Q (Stone, IAEA, INDC(NDS)-0833, 2021). A site's number counts its element's sites in the structure's order."], "caution": "Some of these results are doubtful; see the notes after them.", "values": {"sites": {"Ru1": {"Vzz_1e21_V_per_m2": 1.98, "asymmetry": 0.05, "Vzz_axis": "at 89° to its shortest bond (to Si)", "isotope": "101Ru", "quadrupole_coupling_size_MHz": 22.1, "highest_NQR_line_MHz": 6.62}, "Ru2": {"Vzz_1e21_V_per_m2": 1.5, "asymmetry": 0.36, "Vzz_axis": "at 13° to its shortest bond (to Si)", "isotope": "101Ru", "quadrupole_coupling_size_MHz": 16.7, "highest_NQR_line_MHz": 4.89}, "Ru3": {"Vzz_1e21_V_per_m2": 4.14, "asymmetry": 0.87, "Vzz_axis": "at 81° to its shortest bond (to Si)", "isotope": "101Ru", "quadrupole_coupling_size_MHz": 46.0, "highest_NQR_line_MHz": 12.4}, "Ru4": {"Vzz_1e21_V_per_m2": -4.03, "asymmetry": 0.89, "Vzz_axis": "along b", "isotope": "101Ru", "quadrupole_coupling_size_MHz": 44.9, "highest_NQR_line_MHz": 12.1}, "Si1": {"Vzz_1e21_V_per_m2": 2.18, "asymmetry": 0.22}, "Si2": {"Vzz_1e21_V_per_m2": 1.2, "asymmetry": 0.09}, "Si3": {"Vzz_1e21_V_per_m2": 4.23, "asymmetry": 0.26}}}, "structure": {"cell": {"a": 5.177, "b": 4.008, "c": 17.13}, "sites": [["Ru", "4c", 0.0094, 0.25, 0.1067], ["Ru", "4c", 0.1733, 0.25, 0.5294], ["Ru", "4c", 0.3414, 0.25, 0.8361], ["Ru", "4c", 0.346, 0.25, 0.2358], ["Si", "4c", 0.0042, 0.25, 0.3965], ["Si", "4c", 0.1506, 0.25, 0.9663], ["Si", "4c", 0.377, 0.25, 0.69]], "relaxed_in": "r²SCAN", "starting_structure": "a calculated one from the Materials Project"}, "ground_state": {"method": "r²SCAN", "program": "dft", "energy_above_hull_meV_per_atom": 11, "magnetic_order": "none"}, "notes_on_the_results": {"notes": ["By Löwdin's projections, Ru1's d orbitals hold 7.52 electrons, and dxy + dx²−y² − (dxz + dyz)/2 − dz² is +0.06, with z along the axis of Vzz; Ru3's d orbitals hold 7.52 electrons, and dxy + dx²−y² − (dxz + dyz)/2 − dz² is +0.05, with z along the axis of Vzz; Ru4's d orbitals hold 7.40 electrons, and dxy + dx²−y² − (dxz + dyz)/2 − dz² is −0.20, with z along the axis of Vzz. These counts move charge from anions to cations, so they compare only between sites with like neighbours, and to about 0.03 electron. A positive imbalance makes Vzz more positive, but uneven p orbitals, which aren't counted, often outweigh it.", "At Si1, Si2 and Si3, a coarser mesh of k-points may change the gradient by up to a quarter, or by 0.04 × 10²¹ V/m² where it is small.", "Where the asymmetry is near 1, Vzz's sign and axis say little."]}, "run_times": {"this_property": ["r²SCAN single point with electric field gradients, 2 runs (28 atoms): 14 s (144 k-points) and 20 s (280 k-points) on 16 vCPUs (AMD EPYC).", "r²SCAN single point (28 atoms, 252 k-points): 27 s on 16 vCPUs (AMD EPYC).", "Together these used 16 vCPU-minutes."]}}